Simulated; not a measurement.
{"formula": "Na2Cu2ZrSe4", "space_group": "C2/m", "property": "relaxed structure and formation energy", "method": {"name": "r²SCAN", "program": "dft", "known_error": "On compounds other than oxides and halides in our tests, it missed measured formation enthalpies by 0.06 eV per atom and volumes by 1.6% on average. Its competing phases and elements may have used any of our builds. Put on one zero, their energies agreed within 0.13 meV per atom in nine of ten, but about one magnetic run in fifty ended in another state."}, "notes": ["A learned potential took the relaxation's first steps, and DFT finished it. No distortion of lower symmetry was looked for, except any that an order of spins or orbitals brings, so the crystal may be unstable against one.", "The hull is built from a list of measured and predicted phases of these elements, in the same method. Most of those were relaxed by a learned potential and then loosely by DFT, which in a few left the potential's cell as it was.", "In our tests the cohesive energies of 22 transition metals missed by 0.4 eV per atom on average, and a compound carries its elements' errors in proportion.", "A label such as Se1 counts that element's sites, in the structure's order.", "The formation energy is relative to bcc Na, fcc Cu, ω-Zr (lower in r²SCAN than its usual form) and trigonal Se.", "Our list of phases has no other structure of this formula, so none was compared.", "r²SCAN puts Cu's and Ag's filled d levels too high, so such a compound's gap is typically 0.6 to 1.1 eV too narrow, and can close."], "caution": "Some of these results are doubtful; see the notes after them.", "structure": {"cell": {"a": 14.226, "b": 3.876, "c": 7.382, "beta": 112.21}, "sites": [["Na", "4i", 0.1369, 0, 0.5651], ["Cu", "4i", 0.3168, 0, 0.0091], ["Zr", "2a", 0, 0, 0], ["Se", "4i", 0.2048, 0, 0.2066], ["Se", "4i", 0.4881, 0, 0.2492]], "relaxed_in": "r²SCAN", "before_relaxation": {"source": "a calculated one, made by putting other elements into a structure from the Materials Project or the Crystallography Open Database and relaxing it with the learned potential PET-OMat", "space_group": "C2/m", "cell": {"a": 14.269, "b": 3.895, "c": 7.44, "beta": 111.77}, "sites": [["Na", "4i", 0.1371, 0, 0.5696], ["Cu", "4i", 0.3191, 0, 0.0107], ["Zr", "2a", 0, 0, 0], ["Se", "4i", 0.2039, 0, 0.2055], ["Se", "4i", 0.4892, 0, 0.2505]]}}, "values": {"formation_energy_eV_per_atom": -1.087, "energy_above_hull_meV_per_atom": 9, "cohesive_energy_eV_per_atom": 3.95, "band_gap_eV": 0.0, "states_at_fermi_level_per_eV_per_atom": 0.05, "unenhanced_sommerfeld_coefficient_mJ_per_K2_per_mol_of_atoms": 0.12, "density_g_per_cm3": 5.11, "volume_Å3_per_atom": 20.93, "magnetic_order": "none", "dimensions_of_bonding": 3, "is_polar": false, "nearest_neighbours_Å": {"Cu–Se": 2.41, "Zr–Se": 2.72, "Na–Se": 2.97}, "neighbours": {"Na": "7 Se at 2.97 to 3.26 Å", "Cu": "4 Se (1 at 2.41, 2 at 2.45 and 1 at 2.53 Å), 2 Cu at 2.68 Å and 2 Zr at 3.27 Å [CuSe₄ tetrahedron, angles 104 to 115°]", "Zr": "6 Se (4 at 2.72 and 2 at 2.73 Å) and 4 Cu at 3.27 Å [ZrSe₆ octahedron]", "Se1": "3 Cu (2 at 2.45 and 1 at 2.53 Å), 1 Zr at 2.73 Å and 3 Na (2 at 2.97 and 1 at 3.14 Å)", "Se2": "1 Cu at 2.41 Å, 2 Zr at 2.72 Å and 4 Na (2 at 3.15 and 2 at 3.26 Å)"}, "shortest_distances_of_other_pairs_Å": {"Na–Cu": 3.31, "Na–Na": 3.64, "Zr–Zr": 3.88, "Na–Zr": 3.88}, "lowest_mixture_of_other_formulas": [{"formula": "NaCuZrSe3", "space_group": "Pnma", "share_of_atoms": 0.5, "formation_energy_eV_per_atom": -1.252, "structure_is_from": "the Materials Project"}, {"formula": "Na3Cu4Se4", "space_group": "Pbam", "share_of_atoms": 0.306, "formation_energy_eV_per_atom": -0.692, "structure_is_by_analogy": true}, {"formula": "Na2ZrSe3", "space_group": "C2/m", "share_of_atoms": 0.167, "formation_energy_eV_per_atom": -1.549, "structure_is_from": "the Materials Project"}, {"formula": "Cu", "share_of_atoms": 0.028}], "energy_above_that_mixture_meV_per_atom": 9}, "notes_on_the_results": {"notes": ["The states at the Fermi level are averaged over about 0.1 eV. Its bands overlap so little that this average may be what gives it most of them, so they and the Sommerfeld coefficient are only rough.", "Through its 7 Se, Na shares faces with 3 Na and 1 Zr, edges with 4 Na, 3 Cu and 1 Zr, and corners with 7 Cu and 6 Zr. Through its 4 Se, Cu shares edges with 3 Na, 2 Cu and 2 Zr, and corners with 7 Na, 2 Cu (Cu–Se–Cu 104°) and 1 Zr. Through its 6 Se, Zr shares faces with 2 Na, edges with 2 Na, 4 Cu and 2 Zr, and corners with 12 Na and 2 Cu.", "No lower state came from starting with parallel spins.", "It has no gap, as the valence and conduction bands overlap, by at least 0.04 eV."]}, "run_times": {"relaxation_and_ground_state": ["The learned potential PET-MAD, first guess at the structure, which DFT may not use (9 atoms): 10 s on 4 vCPUs (AMD EPYC).", "r²SCAN single point, 2 runs (9 atoms): 10 s (60 k-points, spin-polarised) and 10 s (200 k-points, light settings) on 4 vCPUs (AMD EPYC).", "r²SCAN single point, 3 runs (9 atoms): from 8 s (200 k-points, spin-polarised, light settings) to 21 s (525 k-points) on 16 vCPUs, summing to 46 s.", "r²SCAN relaxation (9 atoms, 200 k-points, 5 steps): 18 s on 16 vCPUs (Intel Xeon).", "r²SCAN single point with band energies, 3 runs (9 atoms, 288 k-points): from 9 s (bands at 325 k-points) to 21 s (bands at 35 k-points) on 16 vCPUs, summing to 50 s.", "r²SCAN single point with band energies (9 atoms, 288 k-points, bands at 10 k-points): 15 s on 4 vCPUs (AMD EPYC).", "Together these used 33 vCPU-minutes."]}}